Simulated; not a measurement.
{"formula": "Ru2AlB2", "space_group": "I4/mmm", "property": "Bader charges", "method": {"name": "r²SCAN, with Bader's analysis of the density", "program": "our DFT code", "known_error": "In our tests on over 100 crystals, our DFT code's and VASP's mean charges of an element differed by 0.01 e in the median, and by about 0.3 e at most, in perchlorates, where our DFT code's match a calculation with all the electrons."}, "notes": ["A Bader charge is not an oxidation state: in a salt it's usually smaller, and in an alloy it also counts how the atoms share the space.", "Our own script averages the atoms' charges, and gives any maximum of the density on a bond between two like atoms of a non-metal or metalloid to those atoms.", "Electrons between the atoms, as in an electride, count as an atom's unless the density has a maximum there."], "values": {"mean_charges_e": {"Ru": -1.06, "Al": 1.91, "B": 0.1}, "mean_basin_volumes_Å3": {"Ru": 17.4, "Al": 5.5, "B": 6.7}}, "structure": {"cell": {"a": 2.89, "c": 12.815}, "sites": [["Ru", "4e", 0, 0, 0.3774], ["Al", "2a", 0, 0, 0], ["B", "4d", 0, 0.5, 0.25]], "relaxed_in": "r²SCAN", "starting_structure": "a calculated one from the Alexandria database"}, "ground_state": {"method": "r²SCAN", "program": "our DFT code", "energy_above_hull_meV_per_atom": 96, "magnetic_order": "none"}, "run_times": {"this_property": ["Our DFT code, r²SCAN single point with Bader charges (5 atoms, 1,600 k-points): 18 s on 4 vCPUs (Intel Xeon)."]}}